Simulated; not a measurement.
{"formula": "Na3AcO3", "space_group": "Pm-3m", "property": "spin–orbit splittings at the band edges", "method": {"name": "r²SCAN with spin–orbit coupling", "program": "dft", "known_error": "In our tests on 11 semiconductors with no atom heavier than tellurium, r²SCAN's split-off energies were typically 5% under the measured ones (in Carrier and Wei, arXiv:cond-mat/0403409), while its gaps are usually too narrow, and its spin splittings have had only one test against measurement (Sakano et al., arXiv:1205.3005)."}, "notes": ["The bands, and so the gap, were made self-consistent with spin–orbit coupling, with no atom moved.", "The crystal has an inversion, which with time reversal keeps every level twofold, so no band's spins are split.", "The remaining notes are on the crystal's structure and ground state.", "With spin–orbit coupling a gap in r²SCAN is usually too narrow, so it needn't be nearer the real one than the gap without."], "structure": {"cell": {"a": 4.994}, "sites": [["Na", "3c", 0, 0.5, 0.5], ["Ac", "1a", 0, 0, 0], ["O", "3d", 0.5, 0, 0]], "relaxed_in": "r²SCAN", "starting_structure": "a calculated one from the Alexandria database"}, "values": {"r²SCAN_gap_without_the_coupling_eV": 0.8, "r²SCAN_gap_with_the_coupling_eV": 0.41, "valence_top_at": "Γ", "conduction_bottom_at": "Γ", "valence_split_off_energy_eV": 1.13, "valence_spin_splitting_meV": 0, "valence_spin_splitting_coefficient_α_eV_Å": 0, "conduction_spin_splitting_meV": 0, "conduction_spin_splitting_coefficient_α_eV_Å": 0}, "ground_state": {"method": "r²SCAN", "program": "dft", "energy_above_hull_meV_per_atom": 41, "magnetic_order": "none"}, "notes_on_the_results": {"notes": ["Without the coupling, the valence edge at Γ is a threefold level. With it, the edge there is fourfold, counting spins, and a twofold level lies 1.13 eV lower, which is the split-off energy.", "Without the coupling, the conduction edge isn't a threefold level that lies clear of the other bands, so it gets no split-off energy.", "The remaining notes are on the crystal's structure and ground state.", "At its size, the gap in r²SCAN is typically 20 to 40% too narrow, by our tests, and can be under half the real one."]}, "run_times": {"this_property": ["r²SCAN+SOC single point with band energies (7 atoms, 128 k-points, with a search for the band edges over many further k-points): 21 s on 16 vCPUs (Intel Xeon)."]}}